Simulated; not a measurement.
{"formula": "CuFeS2", "space_group": "I-42d", "property": "an insulator's band gap by Slater's half-occupation idea, a semilocal stand-in for GW", "method": {"name": "the DFT-1/2 method, starting from the crystal as relaxed in r²SCAN", "program": "VASP 6.6.1; Quantum ESPRESSO 7.5 for the free atoms' tabulated potentials", "run_in": "PBEsol-1/2", "in_general": "Ferreira, Marques and Teles's method (2008) adds to PBEsol the change in an atom's potential on losing half an electron, cut off to give the widest gap. It is self-consistent, without spin–orbit coupling. Against Tran and Blaha's measured gaps (2017), ours average 0.3 eV too wide for 32 semiconductors (at worst 1.0), and too narrow for five wide-gap oxides (0.5), seven wide-gap halides (1.0), and copper(I) oxide and halides (0.9). Quantum ESPRESSO's atomic code gives that change in the potential, and VASP the levels. Our own scripts trim the change, add it to the PAW data, choose the shells and radii, and find the band edges.", "caveats": ["The method is poor for magnets. In our tests the gaps of Fe₂O₃, MnO and NiO lay 0.6, 1.6 and 3.3 eV under the measured ones, Cr₂O₃'s wasn't widened, and CoO's and EuO's stayed closed. Both spins have the same correction here, but Doumont, Tran and Blaha (2019) did little better on the first five with one that depends on the spin. It can also err the other way: ferromagnetic GdN got a least direct gap of 1.9 eV, for a measured optical gap of 0.9 (Trodahl et al., 2007).", "Its base functional and its rule for d shells were kept here partly because the alternatives overshot measured gaps further, and this crystal may have been among those compared."]}, "notes": ["The method is poor for magnets. In our tests the gaps of Fe₂O₃, MnO and NiO lay 0.6, 1.6 and 3.3 eV under the measured ones, Cr₂O₃'s wasn't widened, and CoO's and EuO's stayed closed. Both spins have the same correction here, but Doumont, Tran and Blaha (2019) did little better on the first five with one that depends on the spin. It can also err the other way: ferromagnetic GdN got a least direct gap of 1.9 eV, for a measured optical gap of 0.9 (Trodahl et al., 2007)."], "caution": "Some of these results are doubtful; see the notes after them.", "structure": {"cell": {"a": 5.262, "c": 10.398}, "sites": [["Cu", "4a", 0, 0, 0], ["Fe", "4b", 0, 0, 0.5], ["S", "8d", 0.2548, 0.25, 0.125]], "relaxed_in": "r²SCAN", "starting_structure": "a measured one from the Crystallography Open Database"}, "values": {"band_gap_in_PBEsol-1/2_in_eV": 0.69, "excess_of_the_least_direct_gap_over_the_band_gap_in_PBEsol-1/2_in_eV": 0.16}, "notes_on_the_results": {"notes": ["Band gap in PBEsol-1/2, by VASP, on the structure and in the magnetic order that r²SCAN gave: 0.69 eV, indirect, from the zone-boundary point k = (0.5, 0.5, 0) to Γ. The least direct gap is 0.85 eV, at Γ. It began from free atoms with the ground state's moments, so a shell that has a choice of orbitals may have filled others than the ground state's. Here k is in the reciprocal axes of the conventional cell.", "In plain PBEsol, the valence top's projection on the atoms' orbitals is 41% S p, 36% Cu d and 17% Fe d. Half an electron was taken from each of S 3p and Cu 3d.", "The radii were scanned on a coarser k-mesh, where plain PBEsol gives no gap. With S 3p's potential cut off at 1.46, 1.71 and 2.00 Å, the gap is 0.65, 0.69 and 0.65 eV, against 0.34 without it, so 1.70 Å was taken, at the peak of a curve through those. With Cu 3d's potential cut off at 2.53 and 2.96 Å, the gap is 0.68 and 0.69 eV, against 0.25 without it, so 2.96 Å was taken, though that is the largest radius that was tried.", "With the correction, the projection is 53% Cu d, 31% S p and 12% Fe d at the valence top, and 94% Fe d at the conduction bottom.", "Band gap in r²SCAN itself, by our DFT code in the ground state: 0.48 eV, indirect, from the zone-boundary point k = (0.5, 0.5, 0) to the zone-boundary point k = (0, 0, 1).", "Moments within atomic spheres in PBEsol-1/2: Fe 3.59 μB (r²SCAN has 3.36)."], "on_the_method": {"caveats": ["The least direct gap is 0.85 eV, at Γ. It began from free atoms with the ground state's moments, so a shell that has a choice of orbitals may have filled others than the ground state's."]}}, "run_times": {"this_calculation": ["VASP, PBEsol-1/2 ground state and band-edge search, with the coarser runs that choose the correction (8 atoms, 147 k-points, spin-polarised): 8.6 min on 16 vCPUs (Intel Xeon)."]}}